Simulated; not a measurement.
{"formula": "C6H10INO2", "space_group": "P-1", "property": "Bader charges", "method": {"name": "r²SCAN+rVV10, with Bader's analysis of the density", "program": "our DFT code", "known_error": "In our tests on over 100 crystals, our DFT code's and VASP's mean charges of an element differed by 0.01 e in the median, and by about 0.3 e at most, in perchlorates, where our DFT code's match a calculation with all the electrons."}, "notes": ["Sites are numbered by element in the order of the structure's list, and are given only where an element's atoms differ by 0.05 e or more.", "A Bader charge is not an oxidation state: in a salt it's usually smaller, and in an alloy it also counts how the atoms share the space.", "Our own script averages the atoms' charges, and gives any maximum of the density on a bond between two like atoms of a non-metal or metalloid to those atoms.", "The values leave out spin–orbit coupling.", "The remaining notes are on the crystal's structure and ground state.", "In a crystal of molecules, the gap in r²SCAN+rVV10 was typically 35 to 45% narrower than by G₀W₀ in our tests.", "With spin–orbit coupling a gap in r²SCAN+rVV10 is usually too narrow, so it needn't be nearer the real one than the gap without."], "values": {"mean_charges_e": {"C": 0.47, "H": 0.1, "O": -1.2, "N": -1.31, "I": -0.05}, "charges_of_unlike_sites_e": {"C1": 0.43, "C2": -0.14, "C3": -0.04, "C4": 2.15, "C5": 0.43, "C6": -0.02, "H1": 0.11, "H2": 0.02, "H3": 0.06, "H4": 0.03, "H5": 0.01, "H6": 0.04, "H7": 0.09, "H8": 0.06, "H9": 0.52, "H10": 0.02, "O1": -1.13, "O2": -1.28}, "mean_basin_volumes_Å3": {"C": 7.4, "H": 5.9, "O": 15.7, "N": 13.9, "I": 44.5}}, "structure": {"cell": {"a": 5.821, "b": 6.458, "c": 11.766, "alpha": 101.34, "beta": 91.92, "gamma": 114.35}, "sites": [["C", "2i", 0.0135, 0.1669, 0.2937], ["C", "2i", 0.0376, 0.7088, 0.7957], ["C", "2i", 0.0785, 0.9659, 0.2403], ["C", "2i", 0.1268, 0.3164, 0.4951], ["C", "2i", 0.2223, 0.9159, 0.6388], ["C", "2i", 0.2412, 0.8681, 0.8958], ["H", "2i", 0.0775, 0.5656, 0.7499], ["H", "2i", 0.0781, 0.1702, 0.8228], ["H", "2i", 0.1154, 0.8879, 0.3089], ["H", "2i", 0.1872, 0.9937, 0.9506], ["H", "2i", 0.2464, 0.0282, 0.1954], ["H", "2i", 0.2847, 0.7678, 0.9505], ["H", "2i", 0.3223, 0.1055, 0.6567], ["H", "2i", 0.352, 0.8392, 0.6554], ["H", "2i", 0.3947, 0.4172, 0.3841], ["H", "2i", 0.4153, 0.9678, 0.8613], ["O", "2i", 0.123, 0.8304, 0.5164], ["O", "2i", 0.2505, 0.4165, 0.5917], ["N", "2i", 0.205, 0.3314, 0.3899], ["I", "2i", 0.3118, 0.4776, 0.1305]], "relaxed_in": "r²SCAN+rVV10", "starting_structure": "a measured one from the Crystallography Open Database"}, "ground_state": {"method": "r²SCAN+rVV10", "program": "our DFT code", "energy_above_hull_meV_per_atom": 184, "magnetic_order": "none"}, "notes_on_the_results": {"notes": ["The remaining notes are on the crystal's structure and ground state.", "Its volume ends 7% smaller than in the measured structure from which it began. The calculation leaves out thermal and zero-point expansion."]}, "run_times": {"this_property": ["Our DFT code, r²SCAN+rVV10 single point with Bader charges (40 atoms, 120 k-points): 24 s on 16 vCPUs (AMD EPYC)."]}}